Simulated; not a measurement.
{"step": "MoO2Cl2* → MoO2Cl* + Cl*", "covered_by": "O*, 15 in the cell, or 12.1 a nm²", "face": "tetragonal MoSi₂(112)", "about": "Part of a network of reactions for the thermal atomic layer deposition of MoSi2 on itself. The slab was cut from the crystal at rev-vdW-DF2's lattice (a = 3.215, c = 7.867 Å), and is 8.3 Å thick, with its lowest 57% of atoms held and Si outermost. In rev-vdW-DF2 it had the lowest surface energy of 19 endings of 9 low-index faces that aren't polar, each in its smallest cell, at chemical potentials midway between those of the film's equilibria with its two neighbouring solids. In rev-vdW-DF2's tests of this slab with Cl, CO and an adatom, a finer k-mesh than the energies' moved an energy of adsorption by up to 0.02 eV (1.8%), a wider cell (where the site was the same) by 0.03 eV (2.3%), and more held layers by 0.09 eV (7.4%), where the percentages are of those energies' mean size. Its outer atoms shift off their symmetric places, in patterns that lie within 0.02 eV a cell of one another. The film is taken to be this form of the crystal, though it may grow in another, or be amorphous.", "method": "Plane-wave PAW DFT in our DFT code. rev-vdW-DF2 made the structures and vibrations, from starts that learned potentials proposed, and r²SCAN+rVV10, optB88-vdW and RPBE are single points on those structures. optB88-vdW is close kin to rev-vdW-DF2, so their agreement shows little. RPBE has no dispersion, so it binds large fragments too weakly, to the slab and to each other. A star marks what is adsorbed. Energies are electronic, with no zero-point energy unless they say so. PET-MAD ran with D3 dispersion. The slab is Mo24Si60, with its lowest 48 atoms held, in a cell of 1.24 nm² by 27.5 Å, with a dipole correction. Its k-mesh is 2×2 shifted for structures and 3×3 for energies, which are extrapolated from a Gaussian smearing of 0.2 eV. Each energy had a search for lower electronic states. rev-vdW-DF2's also tested for a magnet, and the other methods have spin only where it found one. In a bond or a structure the slab's atoms are marked (s) and the layer's (l), and z is from the slab's highest atom under the layer alone. Atoms count as bonded within 1.22 times the sum of their covalent radii plus 0.1 Å, and hollows of different stacking aren't told apart. Wavenumbers are with the slab held still, so by the reduced mass the stretch of a bond to one of its atoms is too low, by up to about half where that atom is much the lighter. The layer is held still too, so the stretch of a heavy atom's bond to one of its light atoms can be several times too low. The layer's copies are spectators, and whatever the equation names is added to them. Every structure has that same count, which stay whole on the slab but are arranged anew, and its energy is taken against the layer alone, as its own search arranged it, which needn't be the lowest way. What is added can squeeze the spectators into the rest of a small cell, which can cost more than on a wide face at this coverage. Only a metal atom that is added, bare or in a complex, may bond to spectators, and not if one of its ligands is their like. Any other bond to one counts as another species, and so as another step. Whether such a layer would form, or last at a process's temperature, isn't tested here. Each reactant and product is at its lowest found, in a cell of its own with the whole layer. But MoO2Cl2* was sought by landing the free molecule, so a lower form may lie behind a barrier. A path may pass through such a form, and the values still count from the given one.", "the_layer_alone_in_rev-vdW-DF2": {"copies_by_their_bonds": {"O to 2 Si": 9, "O to 1 Mo and 2 Si": 6}, "it_rebuilds_the_face": "It moves atoms of the slab by up to about 1.5 Å."}, "search": "The learned potential PET-MAD began 36 scans and 80 guesses with the bonds half made, tried tops in 64 further arrangements of the spectators, and refined the lowest. DFT tried 1 of its lowest paths, and a lower one may exist. Moves between sites, of the spectators too, are taken to be faster than the step.", "known_errors": ["Against 15 barriers of small molecules on Ru, Rh, Ir and NiAl, derived from measurements (three are those of functionals that match molecular beams, one of them RPBE), the mean absolute error was 0.41 eV (46% of the mean size) in rev-vdW-DF2, 0.50 (55%) in r²SCAN+rVV10, 0.35 (39%) in optB88-vdW and 0.16 (18%) in RPBE. On average rev-vdW-DF2 put the 7 from the gas 0.56 eV (77%) too low, the 5 splittings on the surface 0.29 eV (31%) too low and the 3 recombinations 0.28 eV (22%) too high. In rev-vdW-DF2, 29 differences between them of over 0.2 eV (0.87 on average) were 58% off, and 86% had the right sign. So rev-vdW-DF2 missed our pass mark (0.2 eV and 25%, with differences under 50% off and 85% right in sign). RPBE met it. Trends between faces are barely tested. No measured case had a halogen, a precursor or a large ligand, or was on Mo or a silicide.", "In all 26 whole reactions that were checked against tabulated enthalpies (of metal halides, carbonyls and RuO₄), all four methods put the way from the gaseous precursor to the film too far uphill, by a mean 1.6 to 1.9 eV a molecule (47% to 57% of the mean size). Their spread doesn't show this error, and how it's shared among the steps is unknown.", "That check is of clean faces. Among spectators only two values were checked, water's binding among O on Ru and CO's barrier to burning among O on Rh (with 0.44 of a layer, against the measured 0.5), and the mean absolute error was 0.18 eV (20% of the mean size) in rev-vdW-DF2, 0.33 (37%) in r²SCAN+rVV10, 0.18 (21%) in optB88-vdW and 0.27 (30%) in RPBE. These are too few for a pass.", "A lower arrangement may exist. A fragment that is no step's reactant has seldom had such a start.", "Of 161 random states and tops on covered faces, a search twice as long from another seed found one lower by over 0.1 eV for 29 (18%), by 1.12 eV at most, and only a higher one for 25. It found one for 1 of the 2 that had none.", "In 14 random cases with no spin in the narrower cells, VASP's r²SCAN+rVV10 gave the saddles' heights over their two ends within 0.008 eV of this program's on average (1.0% of their mean size), and 0.04 eV at worst."], "outcome": "The top is a saddle that was converged on DFT's forces, with a negative curvature along its mode. DFT relaxations from its two sides gave the structures before and after it. Those could stop at 0.05 eV/Å, so either may be a shelf and no true minimum. It's the highest point of a path of several stages, not all of which DFT followed.", "top_above_the_reactants_eV": {"covered": {"rev-vdW-DF2": 2.52, "r²SCAN+rVV10": 1.91, "optB88-vdW": 2.77, "RPBE": 3.14, "range": "1.23 eV, 48% of their mean size (0.86 eV without RPBE)"}, "clean": {"rev-vdW-DF2": 0.19, "r²SCAN+rVV10": -0.02, "optB88-vdW": 0.22, "RPBE": 0.19}}, "top_above_the_free_molecule_eV": {"covered": {"rev-vdW-DF2": 1.15, "r²SCAN+rVV10": 0.31, "optB88-vdW": 1.18, "RPBE": 2.74, "range": "2.43 eV, 181% of their mean size (0.87 eV without RPBE)", "signs": "agree"}, "clean": {"rev-vdW-DF2": -2.78, "r²SCAN+rVV10": -3.27, "optB88-vdW": -2.8, "RPBE": -1.2}}, "top_above_the_products_eV": {"covered": {"rev-vdW-DF2": 2.01, "r²SCAN+rVV10": 1.99, "optB88-vdW": 2.01, "RPBE": 1.78, "range": "0.23 eV, 12% of their mean size (0.02 eV without RPBE)"}, "clean": {"rev-vdW-DF2": 1.24, "r²SCAN+rVV10": 1.27, "optB88-vdW": 1.21, "RPBE": 1.55}}, "reaction_energy_eV": {"covered": {"rev-vdW-DF2": 0.51, "r²SCAN+rVV10": -0.08, "optB88-vdW": 0.76, "RPBE": 1.36, "range": "1.44 eV, 213% of their mean size (0.84 eV without RPBE)", "signs": "differ"}, "clean": {"rev-vdW-DF2": -1.05, "r²SCAN+rVV10": -1.29, "optB88-vdW": -0.99, "RPBE": -1.35}}, "rise_of_the_top_from_the_clean_face_eV": {"rev-vdW-DF2": 3.92, "r²SCAN+rVV10": 3.58, "optB88-vdW": 3.98, "RPBE": 3.95, "range": "0.40 eV, 10% of their mean size (0.40 eV without RPBE)", "signs": "agree"}, "rates": {"about": "By transition-state theory, at kT/h over the highest in free energy of the top and the two sides, with no tunnelling, diffusion or count of equivalent paths. Where two fragments meet, a constant is per site, and is to be multiplied by both coverages. The adsorbate's atoms vibrate harmonically on a rigid slab, with imaginary modes and those under 50 cm⁻¹ raised to that, which understates the entropy of what is loosely bound. They leave out the layer's own vibrations and the entropy of its arrangements.", "°C": [200, 300, 400], "forward": {"rev-vdW-DF2_zero_point_change_to_the_top_eV": 0.02, "rev-vdW-DF2_prefactor_over_the_top_at_300_°C_per_s": "1.1e+11", "log10_rate_constant_per_s": {"rev-vdW-DF2": [-16.0, -11.3, -8.0], "r²SCAN+rVV10": [-9.5, -5.9, -3.4], "optB88-vdW": [-18.6, -13.4, -9.8], "RPBE": [-22.6, -16.7, -12.6], "range": [13.1, 10.8, 9.2], "range_without_RPBE": [9.1, 7.5, 6.4]}}, "backward": {"rev-vdW-DF2_zero_point_change_to_the_top_eV": 0.0, "rev-vdW-DF2_prefactor_over_the_top_at_300_°C_per_s": "4.6e+12", "log10_rate_constant_per_s": {"rev-vdW-DF2": [-8.8, -5.0, -2.4], "r²SCAN+rVV10": [-8.5, -4.8, -2.2], "optB88-vdW": [-8.7, -5.0, -2.3], "RPBE": [-6.3, -3.0, -0.7], "range": [2.5, 2.0, 1.7], "range_without_RPBE": [0.3, 0.2, 0.2]}}, "from_the_gas": {"about": "Of an ideal gas that is trapped at every collision, and then either leaves or takes this step, on 15 sites a nm². It assumes a free way to where the path begins, which may be a ready hole in the layer, so the real chance may be orders of magnitude lower.", "collisions_per_site_and_s_at_10_Pa": [5700.0, 5200.0, 4800.0], "log10_chance_per_collision_if_the_way_in_is_free": {"rev-vdW-DF2": [-19.3, -16.9, -15.3], "r²SCAN+rVV10": [-10.3, -9.6, -9.0], "optB88-vdW": [-19.5, -17.2, -15.4], "RPBE": [-36.2, -30.9, -27.2], "range": [25.9, 21.3, 18.2], "range_without_RPBE": [9.2, 7.6, 6.4]}}}, "in_rev-vdW-DF2": {"apart": {"MoO2Cl2*": "Mo to 1 Si; O to 1 Si", "MoO2Cl*": "Mo to 1 Mo and 5 Si; Cl to 1 Si; O to 1 Si (×2)", "Cl*": "Cl to 1 Si"}, "along_the_path": {"before": {"eV_against_the_top_on_the_structures_mesh": -0.34, "parting_Mo1–Cl3_Å": 2.58, "bonded": "Mo to 1 Si; Cl to 1 Si (×2); O to 1 Si"}, "top": {"eV_against_the_top_on_the_structures_mesh": 0.0, "parting_Mo1–Cl3_Å": 3.05, "bonded": "Mo to 3 Si; Cl to 1 Si (×2); O to 1 Si"}, "after": {"eV_against_the_top_on_the_structures_mesh": -0.2, "parting_Mo1–Cl3_Å": 3.84, "bonded": "Mo to 2 Mo and 4 Si; Cl to 1 Si (×2); O to 1 Si"}}, "at_the_top": {"bonds_to_the_slab_Å": {"Mo1–Si(s)": [2.52, 2.99, 3.14], "Cl2–Si(s)": [2.18], "Cl3–Si(s)": [2.09], "O4–Si(s)": [1.65]}, "own_bonds_Å": {"Mo1–Cl2": 2.53, "Mo1–O4": 1.88, "Mo1–O5": 1.67}, "bader_charge_e": -1.63, "bader_charges_e": {"Mo1": 1.65, "Cl2": -0.64, "Cl3": -0.69, "O4": -1.27, "O5": -0.68}, "work_function_eV": {"the_layer_alone": 5.82, "with_it": 5.84}, "wavenumbers_cm-1": "37 85 103 118 131 144 191 245 259 287 330 340 554 777 987", "to_the_nearest_spectators_Å": ["O4–O(l) 2.46", "O4–O(l) 2.64", "Cl3–O(l) 2.86"], "structure_Å": "Mo1 0.00 0.00 1.10; Cl2 -0.02 -2.41 1.87; Cl3 2.94 -0.10 1.93; O4 -1.86 0.05 1.40; O5 0.46 1.18 2.19; Si(s) 0.62 1.09 -1.07; Si(s) 2.87 0.44 -0.08; Si(s) -2.76 0.72 0.19; Si(s) 1.23 -2.87 0.15; O(l) -3.16 -0.96 -0.42; O(l) -4.25 0.99 0.79; O(l) 4.30 1.14 -0.26"}}, "notes": ["MoO2Cl2* is bound differently on the clean face (Mo to 1 Mo and 3 Si; O to 1 Si (×2)), so the two faces' values are of unlike states."], "doubts": ["Some of these results are doubtful; see the notes after them."], "notes_on_the_results": {"doubts": ["MoO2Cl2*, with the layer, moves an atom of the slab by about 1.44 Å, so it doesn't simply lie on the face as that was cut.", "In rev-vdW-DF2 1 of 6 starts of MoO2Cl2* didn't stay as they were. The lowest of those bonded to a spectator, or changed or pushed off one, 0.29 eV below the given state, which may be short-lived.", "On PET-MAD 10 of 56 starts of MoO2Cl2* broke up, so it may split where it reaches the slab, as most of those starts put it in a ready hole in the layer. Its state is only the lowest that stayed whole.", "In rev-vdW-DF2 1 of 5 starts of MoO2Cl2* on the clean face didn't stay as they were. The lowest of those became MoOCl2* + O*, 0.07 eV below the given state, which may be short-lived.", "MoO2Cl*, with the layer, moves an atom of the slab by about 1.59 Å, so it doesn't simply lie on the face as that was cut.", "MoO2Cl* on the clean face moves distant atoms of the slab by up to 0.41 Å, so its energy may include a change of the face itself.", "Cl*, with the layer, moves an atom of the slab by about 1.47 Å, so it doesn't simply lie on the face as that was cut.", "On a rigid slab the saddle has no imaginary mode, so its lowest one is left out of the rates.", "The top, with the layer, moves an atom of the slab by about 1.57 Å, so it doesn't simply lie on the face as that was cut."]}, "run_times": ["a search for a fragment's layers with the learned potential PET-MAD (105 atoms): 2,355 s on 16 vCPUs (AMD EPYC).", "anneals by molecular dynamics, and relaxations with a learned potential, and not DFT (99 atoms): 109 s on one shared H100.", "relaxations with a learned potential, and not DFT (99 atoms): 1 s on one shared H100.", "rev-vdW-DF2 relaxation of a slab in our DFT code, 5 runs (99 atoms): 56 to 208 s each on 16 vCPUs (AMD EPYC).", "rev-vdW-DF2 single point on a slab in our DFT code, with a search for lower electronic states, 4 runs (99 to 104 atoms): 34 to 385 s each on 16 vCPUs (AMD EPYC).", "a search for a fragment's poses with the learned potential PET-MAD (89 atoms): 1,492 s on 16 vCPUs (AMD EPYC).", "a search for a step's saddles with the learned potential PET-MAD, 2 runs (89 to 104 atoms): 1,241 to 3,838 s each on 16 vCPUs (AMD EPYC).", "a search for a fragment's poses among spectators with the learned potential PET-MAD (104 atoms): 694 s on 16 vCPUs (Intel Xeon).", "rev-vdW-DF2 search for a saddle and its ends in our DFT code, with the learned potential PET-MAD choosing the steps (104 atoms): 843 s on 16 vCPUs (AMD EPYC).", "r²SCAN+rVV10 single point on a slab in our DFT code, with a search for lower electronic states, 2 runs (99 to 104 atoms): 184 to 241 s each on 16 vCPUs (AMD EPYC, Intel Xeon).", "optB88-vdW single point on a slab in our DFT code, with a search for lower electronic states, 2 runs (99 to 104 atoms): 39 to 73 s each on 16 vCPUs (AMD EPYC).", "RPBE single point on a slab in our DFT code, with a search for lower electronic states, 2 runs (99 to 104 atoms): 50 to 89 s each on 16 vCPUs (AMD EPYC, Intel Xeon).", "rev-vdW-DF2 force constants of an adsorbate by finite differences in our DFT code (104 atoms): 460 s on 16 vCPUs (AMD EPYC)."]}